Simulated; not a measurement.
{"formula": "C22H16CoN14S2", "space_group": "P-1", "property": "magnetic ground state among collinear orders", "method": {"name": "r²SCAN+rVV10", "program": "dft", "known_error": "On insulators without a U in our tests, it told rightly whether a magnet has a net moment or is an antiferromagnet in 124 of 135, missed measured ordered moments by 0.4 μB on average, and gave an order to 9 of 22 that really have none. Its competing phases and elements may have used any of our builds. Put on one zero, their energies agreed within 0.13 meV per atom in nine of ten, but about one magnetic run in fifty ended in another state."}, "notes": ["The moments are spins alone, and a site's is that within a sphere whose radius is about 0.4 of its atom's shortest bond.", "A label such as N1 counts that element's sites, in the structure's order.", "Without a U, the gap in r²SCAN+rVV10 of a compound with moments on an open d shell can be several times too narrow."], "caution": "Some of these results are doubtful; see the notes after them.", "structure": {"cell": {"a": 6.929, "b": 9.441, "c": 9.761, "alpha": 90.39, "beta": 76.61, "gamma": 67.24}, "sites": [["Co", "1a", 0, 0, 0], ["C", "2i", 0.1004, 0.2203, 0.7786], ["C", "2i", 0.1223, 0.5882, 0.6772], ["C", "2i", 0.1661, 0.6679, 0.5631], ["C", "2i", 0.1953, 0.3649, 0.897], ["C", "2i", 0.1842, 0.4294, 0.6527], ["C", "2i", 0.2094, 0.9897, 0.2621], ["C", "2i", 0.2724, 0.5912, 0.4284], ["C", "2i", 0.2808, 0.3508, 0.5178], ["C", "2i", 0.3266, 0.4332, 0.4069], ["C", "2i", 0.3975, 0.7924, 0.7609], ["C", "2i", 0.4553, 0.4162, 0.1454], ["N", "2i", 0.102, 0.1727, 0.9046], ["N", "2i", 0.1132, 0.0093, 0.1746], ["N", "2i", 0.1637, 0.2639, 0.9798], ["N", "2i", 0.155, 0.3443, 0.7696], ["N", "2i", 0.2981, 0.8146, 0.8956], ["N", "2i", 0.3919, 0.6826, 0.9558], ["N", "2i", 0.4447, 0.3531, 0.2709], ["H", "2i", 0.0384, 0.6493, 0.7824], ["H", "2i", 0.0602, 0.1713, 0.6946], ["H", "2i", 0.1198, 0.7913, 0.5789], ["H", "2i", 0.2473, 0.4536, 0.9218], ["H", "2i", 0.3173, 0.6543, 0.3431], ["H", "2i", 0.3217, 0.2281, 0.4996], ["H", "2i", 0.3592, 0.8741, 0.6846], ["H", "2i", 0.3532, 0.5328, 0.1324], ["S", "2i", 0.3362, 0.9631, 0.387]], "relaxed_in": "r²SCAN+rVV10", "starting_structure": "a measured one from the Crystallography Open Database"}, "values": {"magnetic_order": "ferromagnetic", "kind_of_order_is_decided_in_this_method": false, "net_moment_μB_per_formula_unit": 3.0, "magnetisation_T": 0.061, "site_moments_μB": {"Co": 2.57, "N1": 0.03, "N5": 0.03}, "list_of_orders": [{"order": "spins opposed in all of the Co–Co pairs at 6.93 Å, all at 9.30 Å and none at 9.76 Å", "energy_meV_per_magnetic_atom": -0.1}, {"order": "spins opposed in all of the Co–Co pairs at 6.93 Å, none at 9.30 Å and none at 9.76 Å", "energy_meV_per_magnetic_atom": -0.1}, {"order": "spins opposed in all of the Co–Co pairs at 6.93 Å, all at 9.30 Å and all at 9.76 Å", "energy_meV_per_magnetic_atom": -0.1}, {"order": "spins opposed in all of the Co–Co pairs at 6.93 Å, none at 9.30 Å and all at 9.76 Å", "energy_meV_per_magnetic_atom": -0.1}, {"order": "parallel spins", "energy_meV_per_magnetic_atom": 0}]}, "ground_state": {"method": "r²SCAN+rVV10", "program": "dft", "energy_above_hull_meV_per_atom": 266}, "notes_on_the_results": {"notes": ["By their coarse meshes of k-points, the list's energies can be several meV off.", "The lowest orders that were compared lie within 1 meV per magnetic atom of each other, so in this method the crystal would order only below about 10 K, if at all, unless other pairs of spins couple more strongly.", "Its volume ends 5% smaller than in the measured structure from which it began. The calculation leaves out thermal and zero-point expansion.", "The magnetic order is undecided, since the lowest states are too close to rank with confidence. One of them has opposed spins and no net moment, and the values are for another.", "No state is clearly lower than this one, of those found from nine collinear starts. The list's distances and energies, per Co, are from rougher runs with fewer k-points, on the structure relaxed from parallel spins. With the full k-points, and relaxed only where that promised a gain, the best other state lies 0.1 meV per Co lower. That is so slight that parallel spins are shown by convention. The gap depends on the order: in r²SCAN+rVV10 and on the same k-points, another state, with opposed spins and no net moment, has a gap that is 0.05 eV wider. The list leaves out further states, from 0.0 up.", "Other spin states of Co were relaxed from the one that is given, of a net 3 μB per Co, with any net moment held. They kept its symmetry, so another distortion could lower them. The state of 1 μB lies 13 meV per Co lower. So the state of 3 μB, to which every other result here belongs, isn't the lowest."]}}